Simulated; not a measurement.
{"formula": "Cs2Pu3RuO12", "space_group": "C2/m", "property": "relaxed structure and formation energy", "method": {"name": "r²SCAN", "program": "dft", "known_error": "On compounds of Pa to Cm in our tests, with or without rVV10, it missed over 50 measured formation enthalpies by 0.07 to 0.08 eV per atom and 147 volumes by 2.2% on average."}, "notes": ["A learned potential took the relaxation's first steps, and DFT finished it. No distortion of lower symmetry was looked for, except any that an order of spins or orbitals brings, so the crystal may be unstable against one.", "The hull is built from a list of measured and predicted phases of these elements, in the same method. Most of those were relaxed by a learned potential and then loosely by DFT, which in a few left the potential's cell as it was.", "In our tests the cohesive energies of 22 transition metals missed by 0.4 eV per atom on average, and a compound carries its elements' errors in proportion.", "In our tests the cohesive energies of Th to Cm missed by up to 1 eV per atom.", "The density takes Pu's mass number as 244.", "A label such as Pu1 counts that element's sites, in the structure's order.", "Our list of phases has no other structure of this formula, so none was compared.", "A partly filled 5f shell has several states in r²SCAN, and a calculation can end in one that is up to 0.1 eV per atom above the lowest, with another gap and another ranking of the magnetic orders. An order of the 5f electrons can distort a crystal far more here than it really does: in our tests it strained a cubic one by 3.5%.", "The moments on plutonium are the spins alone, without the orbital moment, which opposes the spin and is usually as large or larger. The real moments on plutonium, and their order, may be quite different, or they may vanish.", "Plutonium has no stable isotope, so this crystal is radioactive.", "The calculation leaves out spin–orbit coupling, which is strong on Ru, and can change or remove the moments, and with them the order and any gap.", "r²SCAN can choose the wrong magnetic order, or give one to a crystal that really has none."], "values": {"formation_energy_eV_per_atom": -2.336, "energy_above_hull_meV_per_atom": 75, "cohesive_energy_eV_per_atom": 5.2, "band_gap_eV": 0.26, "gap_is_direct": false, "least_direct_gap_eV": 0.27, "density_g_per_cm3": 6.76, "volume_Å3_per_atom": 17.62, "magnetic_order": "ferromagnetic", "kind_of_order_is_decided_in_this_method": true, "net_moment_μB_per_formula_unit": 10.0, "dimensions_of_bonding": 3, "is_polar": false, "nearest_neighbours_Å": {"Ru–O": 1.9, "Pu–O": 1.95, "Cs–O": 3.31}, "neighbours": {"Cs": "9 O at 3.31 to 3.74 Å [9 more O at 3.91 to 4.02 Å]", "Pu1": "6 O (2 at 1.95 and 4 at 2.23 Å, the nearest two 180° apart) [PuO₆ octahedron, uneven bonds]", "Pu2": "6 O (2 at 1.97, 2 at 2.10 and 2 at 2.12 Å) [PuO₆ octahedron]", "Ru": "6 O (4 at 1.90 and 2 at 1.99 Å) [RuO₆ octahedron]", "O1 and O3": "1 Pu at 1.95 to 2.12 Å, 1 Ru at 1.90 to 1.99 Å and 1 Cs at 3.33 to 3.48 Å", "O2": "2 Pu at 2.10 Å (137° apart) and 2 Cs at 3.31 and 3.50 Å", "O4": "2 Pu at 1.97 and 2.23 Å (135° apart) and 2 Cs at 3.32 and 3.74 Å"}, "shortest_distances_of_other_pairs_Å": {"Pu–Ru": 3.71, "Pu–Pu": 3.88}, "lowest_mixture_of_other_formulas": [{"formula": "PuO2", "space_group": "Fm-3m", "share_of_atoms": 0.333, "formation_energy_eV_per_atom": -3.581, "structure_is_from": "the Materials Project"}, {"formula": "CsPuO4", "space_group": "P2_1/c", "share_of_atoms": 0.333, "formation_energy_eV_per_atom": -2.418, "structure_is_by_analogy": true}, {"formula": "CsRuO4", "space_group": "Pnma", "share_of_atoms": 0.333, "formation_energy_eV_per_atom": -1.235, "structure_is_by_analogy": true}], "energy_above_that_mixture_meV_per_atom": 75}, "structure": {"cell": {"a": 13.035, "b": 7.816, "c": 7.411, "beta": 122.83}, "sites": [["Cs", "4i", 0.379, 0, 0.1435], ["Pu", "2a", 0, 0, 0], ["Pu", "4f", 0.25, 0.25, 0.5], ["Ru", "2c", 0, 0, 0.5], ["O", "4i", 0.0614, 0, 0.8117], ["O", "4i", 0.3194, 0, 0.5509], ["O", "8j", 0.1163, 0.1747, 0.5625], ["O", "8j", 0.1354, 0.2042, 0.1918]], "relaxed_in": "r²SCAN", "before_relaxation": {"source": "a calculated one from the Alexandria database", "space_group": "R-3m", "cell": {"a": 7.841, "c": 18.128}, "sites": [["Cs", "6c", 0, 0, 0.3721], ["Pu", "9d", 0.5, 0, 0.5], ["Ru", "3a", 0, 0, 0], ["O", "18h", 0.1203, 0.8797, 0.9381], ["O", "18h", 0.1267, 0.8733, 0.1937]]}}, "notes_on_the_results": {"notes": ["The crystal's relaxation began in space group R-3m with 18 atoms in the primitive cell, and didn't keep that symmetry.", "Through its 6 O, each Pu shares corners with 4 Pu (Pu–O–Pu 135 to 137°) and 2 Ru. Through its 6 O, Ru shares corners with 6 Pu. That count leaves out Cs.", "The formation energy is relative to bcc Cs, distorted δ-Pu (not its usual form, antiferromagnetic in r²SCAN, unlike the real metal), hcp Ru and O₂ molecules.", "The band gap is indirect, from Γ to the zone-boundary point k = (1, 0, −0.5). Both edges of the gap belong to the majority spin. The least direct gap within one spin lies at the zone-boundary point k = (1, 0, −0.5). r²SCAN puts the filled 5f levels of plutonium too high and the empty ones too low, so the real gap may be much wider than r²SCAN's, as it was by 1.5 to 2 eV in our tests of three dioxides. Here k is in the reciprocal axes of the conventional cell.", "Its bands and formation energy have no values with spin–orbit coupling, since the run with it ended with other moments than the run without, which may or may not be the coupling's doing. In r²SCAN their gaps are none with it and 0.26 eV without it, on their own k-mesh."]}, "run_times": {"relaxation_and_ground_state": ["The learned potential PET-OMat, first guess at the structure, which DFT may not use (18 atoms): 6 s on 4 vCPUs (AMD EPYC).", "r²SCAN single point, 3 runs (18 atoms): from 50 s (108 k-points, light settings) to 2.1 min (98 k-points, spin-polarised, light settings) on 4 vCPUs (Intel Xeon), summing to 4.3 min.", "r²SCAN single point, 24 runs (spin-polarised): from 29 s (18 atoms, 108 k-points, light settings) to 13 min (36 atoms, 54 k-points, light settings) on 16 vCPUs (Intel Xeon), summing to 93 min.", "r²SCAN relaxation, 6 runs (spin-polarised): from 3.6 min (18 atoms, 5×5×5 k-mesh, 6 steps) to 31 min (36 atoms, 36 k-points, 14 steps) on 16 vCPUs (Intel Xeon), summing to 94 min.", "r²SCAN single point with band energies, 3 runs (18 atoms, spin-polarised): from 2.4 min (48 k-points, bands at 15 k-points) to 4.8 min (5×5×5 k-mesh, bands at 115 k-points) on 16 vCPUs (Intel Xeon), summing to 11 min.", "r²SCAN+SOC single point with band energies (18 atoms, 48 k-points, bands at 15 k-points): 12 min on 16 vCPUs (Intel Xeon).", "Together these used 56 vCPU-hours."]}}